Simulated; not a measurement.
{"property": "how strain changes a point defect's energies", "host": "fcc Rh", "formula": "Rh", "defect": "Li on a site of Rh", "symbol": "Li_Rh", "method": "Plane-wave PAW DFT, in a supercell of 108 sites with 6×6×6 k-points, Methfessel–Paxton smearing of 0.2 eV and the defect's own symmetry, at 0 K and without vibrations, dispersion or spin–orbit coupling. It started on that site and was rattled and relaxed, and no other site was searched. PBEsol relaxed the atoms to 0.005 eV/Å without strain, and to 0.01 at each strain of the series. r²SCAN and RPBE each moved the atoms again, without strain. Each method has its own lattice and elastic constants, and its cutoff's middle is 390 eV in PBEsol, 450 eV in r²SCAN and 390 eV in RPBE. Each relaxed cell was searched for lower electronic states of that symmetry. A strained one starts from the unstrained structure and magnetic order, so another form may come lower under strain. Dipoles come from the stress less the perfect supercell's, averaged over the defect's own symmetry.", "known_error": "On about 4×4×4 k-points the main method (PBEsol, or RPBE in Fe, Co and Ni) missed 63 measured volumes of solutes and vacancies in elemental metals by just over 25% of their mean size on average, with every clear sign right, which narrowly fails a mark that was set beforehand. It was worst in iron and for both vacancies that were checked, whose contractions came out about twice the measured ones. No compound was checked. The series' departures from straight lines depend on the k-mesh, and are unsure.", "definitions": "Strain and stress are positive in tension. The conventional cell's a lies along x and its b in the plane of x and y, and tensors are listed as xx, yy, zz, yz, xz and xy. The elastic dipole is minus the formation energy's slope in the strain, with the atoms' chemical potentials fixed. The relaxation volume is that energy's slope in the pressure, where 1 Å³ is 6.24 meV/GPa. It's the crystal's change of volume at a fixed number of sites. An atom's listed neighbours are only its nearest, and may leave out bonds that are over about a tenth longer. Under biaxial strain the crystal is a film on the named plane with a free face, and under uniaxial stress a bar along the named direction with free sides, both by linear elasticity.", "notes": [], "host_crystal": {"space_group": "Fm-3m", "a_b_c_Å": {"PBEsol": [3.78, 3.78, 3.78], "r²SCAN": [3.8, 3.8, 3.8], "RPBE": [3.853, 3.853, 3.853]}, "volume_per_atom_Å3": {"PBEsol": 13.5, "r²SCAN": 13.72, "RPBE": 14.3}, "bulk_modulus_GPa": {"PBEsol": 296, "r²SCAN": 282, "RPBE": 239}, "elastic_constants_in_PBEsol_GPa": {"C11": 473, "C12": 208, "C44": 214}}, "structure_in_PBEsol": {"point_group_within_0.04_Å": "m-3m", "in_words": "One Li has 12 Rh at 2.66 Å, and lies on a site of Rh, which in the perfect crystal has 12 neighbours at a mean 2.67 Å.", "nearest_atoms_Å": ["Li 0.00 0.00 0.00", "Rh 1.88 1.88 0.00", "Rh 1.88 0.00 1.88", "Rh 1.88 0.00 -1.88", "Rh -1.88 1.88 0.00", "Rh -1.88 -1.88 0.00", "Rh 0.00 -1.88 -1.88", "Rh -1.88 0.00 1.88", "Rh 0.00 1.88 1.88", "Rh 0.00 -1.88 1.88", "Rh 1.88 -1.88 0.00", "Rh -1.88 0.00 -1.88", "Rh 0.00 1.88 -1.88"]}, "Bader_charges_and_volumes_in_PBEsol": "Li +0.83 e and 2.9 Å³", "elastic_dipole_eV": {"PBEsol": [-3.4, -3.4, -3.4, 0.0, 0.0, 0.0], "r²SCAN": [-3.3, -3.3, -3.3, 0.0, 0.0, 0.0], "RPBE": [-2.5, -2.5, -2.5, 0.0, 0.0, 0.0]}, "relaxation_volume_Å3": {"PBEsol": -1.8, "r²SCAN": -1.9, "RPBE": -1.7}, "slopes_of_the_formation_energy": {"meV_per_%_of_biaxial_strain": {"(1 1 1)": {"PBEsol": 50, "r²SCAN": 48, "RPBE": 37}}, "meV_per_%_of_strain_under_uniaxial_stress": {"[1 0 0]": {"PBEsol": 13, "r²SCAN": 13, "RPBE": 10}}}, "agreement_of_the_methods": "Each of the defect's volumes and slopes has 3 methods. Of the 3 that aren't close to zero, they agree on every sign, and their range is a median 24% of the largest size.", "series_in_PBEsol": {"hydrostatic_pressure": {"volume_change_%": [-1.5, 0.0, 1.5], "pressure_GPa": [4.63, 0.0, -4.26], "defect": {"change_in_formation_energy_meV": [-57, 0, 45], "mean_distance_from_Li_to_its_12_nearest_Rh_Å": [2.646, 2.662, 2.679]}}, "biaxial_strain_on_(1 1 1)": {"strain_%": [-2.0, -1.0, 0.0, 1.0, 2.0], "stress_GPa": [-14.8, -6.96, 0.0, 6.14, 11.53], "volume_change_per_unit_strain": 1.47, "defect": {"change_in_formation_energy_meV": [-150, -62, 0, 38, 55], "mean_distance_from_Li_to_its_12_nearest_Rh_Å": [2.63, 2.647, 2.662, 2.679, 2.697]}}, "uniaxial_stress_along_[1 0 0]": {"strain_%": [-1.0, 0.0, 1.0], "stress_GPa": [-3.49, 0.0, 3.43], "volume_change_per_unit_strain": 0.39, "defect": {"change_in_formation_energy_meV": [-18, 0, 9], "mean_distance_from_Li_to_its_12_nearest_Rh_Å": [2.658, 2.662, 2.667]}}}, "run_times": ["PBEsol relaxation, in the DFT code (108 atoms): 42 s on 32 vCPUs (Intel Xeon).", "PBEsol relaxation and search for lower states of the perfect supercell, in the DFT code (108 atoms): 90 s on 32 vCPUs (AMD EPYC).", "PBEsol relaxation and search for lower states, in the DFT code (108 atoms): 197 s on 32 vCPUs (AMD EPYC).", "PBEsol relaxations and searches for lower states under strain of the perfect supercell, in the DFT code, 3 runs (108 atoms): 235 to 547 s each on 32 vCPUs (AMD EPYC).", "PBEsol relaxations and searches for lower states under strain, in the DFT code, 3 runs (108 atoms): 386 to 1,118 s each on 32 vCPUs (AMD EPYC, Intel Xeon).", "r²SCAN relaxation and search for lower states of the perfect supercell, in the DFT code (108 atoms): 166 s on 32 vCPUs (AMD EPYC).", "r²SCAN relaxation and search for lower states, in the DFT code (108 atoms): 503 s on 32 vCPUs (Intel Xeon).", "RPBE relaxation and search for lower states of the perfect supercell, in the DFT code (108 atoms): 82 s on 32 vCPUs (AMD EPYC).", "RPBE relaxation and search for lower states, in the DFT code (108 atoms): 306 s on 32 vCPUs (Intel Xeon)."]}